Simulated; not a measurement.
{"formula": "Ca3MgO4", "space_group": "Cmmm", "property": "point defect", "of": {"defect": "Cl on O's site", "site": ["O", "4h", 0.2641, 0, 0.5]}, "method": {"name": "HSE06 supercell at one k-point, with the atoms held where r²SCAN left them after a search in PBEsol, and corrected for its size", "program": "VASP 6.6.1, with our DFT code for the band gap and the permittivities, and pydefect 0.10.1 for the correction"}, "notes": ["Charges from +1 to −1 were calculated, in a supercell of 72 atoms whose images lie 9.9 Å apart. There, at one mean-value k-point, away from Γ, VASP relaxed eleven defect structures with PBEsol, and then, with r²SCAN, the best at each charge that the defect held. A relaxation stops, often at its first step in the second functional, once it is predicted to gain under 4 meV more in the first or 8 meV in the second, and that gain is counted. One that runs out of steps may have up to 50 meV left. The size correction (after Kumagai and Oba) uses a static permittivity of 16.3 to 19.0 by axis. Of two sites it is on the one that is lowest at a charge of +1, by 0.36 eV in PBEsol. Its other charges were started only there, and on another site its levels may differ.", "Only the nearest neighbours are listed, so longer bonds may be left out.", "The remaining notes are on the crystal's structure and ground state.", "The gap in r²SCAN is typically 20 to 30% too narrow, by our tests."], "caution": "Some of these results are doubtful; see the notes after them.", "values": {"host_band_gap_eV": 5.61, "stable_charges": [1, 0], "further_charges_may_be_stable": true, "transition_levels": [{"charges": "+1/0", "above_valence_band_eV": null, "below_conduction_band_eV": null}]}, "structure": {"cell": {"a": 6.602, "b": 9.329, "c": 3.302}, "sites": [["Ca", "2a", 0, 0, 0], ["Ca", "4f", 0.25, 0.25, 0.5], ["Mg", "2b", 0.5, 0, 0], ["O", "4h", 0.2641, 0, 0.5], ["O", "4i", 0, 0.2577, 0]], "relaxed_in": "r²SCAN", "starting_structure": "a calculated one from the Alexandria database"}, "ground_state": {"method": "r²SCAN", "program": "our DFT code", "energy_above_hull_meV_per_atom": 85, "magnetic_order": "none"}, "notes_on_the_results": {"notes": ["VASP then ran HSE06 on two of the defect's structures and on the perfect cell, with the atoms held. Those are the states that were stable in r²SCAN or might become so, and the hybrid hasn't tested any other charge. The valence-band top is the perfect cell's highest level, moved by r²SCAN's step from its k-point to the true top, and the gap of 5.6 eV is HSE06's by our DFT code.", "As the Fermi level rises through the gap, the defect's charge goes from +1 to 0. (+1/0) isn't settled: at a charge of 0, the study in r²SCAN, with self-interaction taken out, traps its electron, and the hybrid binds it less than that study does, and by under 0.6 eV if at all, on a structure from that study. It isn't known whether the defect can turn negative.", "Counting from the valence-band top, the study from r²SCAN's energies, in the same gap, has (+1/0) at 5.28 eV. That study's energy at a charge of 0 isn't plain r²SCAN's, whose self-interaction tends to spread a carrier. The trapped electron's energy is taken from its orbital, as calculated in the same structure without that carrier. Not all of that study's levels are settled.", "At a charge of +1, it has 2 Mg at 2.48 Å and 4 Ca at 2.56 to 2.67 Å, where O had 2 Mg at 2.27 Å and 4 Ca at 2.33 to 2.40 Å.", "With self-interaction taken out, the study in r²SCAN traps an electron 0.33 eV from the conduction-band bottom, at a charge of 0. Methods can differ by half an eV or more on such a carrier, even on one structure.", "At a charge of −1 the extra electrons spread widely from each of the search's usual starting structures that settled in PBEsol, whose conduction band lies too low. So four distorted starting structures were relaxed again at a k-point where that band lies 0.42 eV higher. None gave a settled structure with those electrons localised in the gap. A DX centre isn't ruled out.", "These further numbers aren't settled. A state at a charge of 0 isn't counted, since a carrier is bound less than in r²SCAN with its self-interaction taken out. If it is counted, then by HSE06's own states, at +1 and 0, (+1/0) lies 0.05 eV inside the conduction band. The energy of so spread an electron depends on the cell. At its one k-point, the perfect crystal's lowest empty level lies 0.39 eV above the conduction-band bottom, and the electron gains up to 0.14 eV by exchange with itself.", "No starting structure put a second electron into the first one's distortion, so a state with two may lie lower than any here, which would deepen its level or add one.", "HSE06 often makes so wide a gap too narrow, by a few tenths of an eV or, in the widest, by over 2 eV, so levels may lie further from one edge or both than is given, and one just inside the true gap may be missed."], "on_the_method": {"known_error": "Twenty donors' levels were 0.13 eV from measured ones on average, but the eight deeper than 0.1 eV were 0.3 off and the worst 1.2."}}, "run_times": {"this_property": ["Our DFT code, r²SCAN single point (8 atoms, 96 k-points): 4 s on 4 vCPUs (AMD EPYC).", "Our DFT code, HSE06 single point with band energies (8 atoms, 54 k-points, bands at 1 k-point): 13 s on 16 vCPUs (AMD EPYC).", "Our DFT code, r²SCAN single point with band energies (8 atoms, 225 k-points, bands at 4 k-points): 6 s on 4 vCPUs (AMD EPYC).", "Our DFT code, r²SCAN DFPT Γ-point phonons, permittivity and Born charges with their ground state (8 atoms, 96 k-points, further k-points of its own for the field's response): 14 s on 16 vCPUs (AMD EPYC).", "pydefect, finite-size charge corrections, 14 runs: 2 to 4 s each on 4 vCPUs (AMD EPYC), summing to 36 s.", "Its runs, timed or not, include those on the perfect crystal, and the semilocal search for the defect's structures."]}}